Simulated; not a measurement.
{"formula": "Nb2FeNiSn2", "space_group": "I-42d", "property": "Mössbauer parameters", "of": {"nucleus": "119Sn"}, "method": {"name": "r²SCAN", "program": "dft", "known_error": "In our tests its isomer shifts missed 27 measured ones by 0.12 mm/s on average, and its splittings were typically a quarter off, and too large for tin(II)."}, "notes": ["The parameters are for atoms at rest. Velocities are for the γ ray of 23.87 keV. The splitting has the sign of eQVzz, for the excited level's tabulated quadrupole moment Q of −132 mb (Stone, IAEA, INDC(NDS)-0833, 2021).", "The isomer shift is against CaSnO₃ or SnO₂, from the density at the nucleus by a straight line that is fitted to the measured shifts of 27 sites. How well it ranks similar crystals hasn't been tested.", "Spin–orbit coupling is left out, which can move the gradients at and beside Sn. In our tests it moved some heavy elements' by next to nothing, and Bi's in Bi₂Se₃ by over half.", "Where the asymmetry is near 1, the signs and Vzz's axis say little.", "The remaining notes are on the crystal's structure and ground state.", "In an intermetallic compound, boride, carbide or silicide of a transition metal, the gap in r²SCAN can be too wide as well as too narrow."], "values": {"sites": {"Sn": {"isomer_shift_mm_per_s": 1.45, "quadrupole_splitting_mm_per_s": 0.17, "Vzz_1e21_V_per_m2": -1.82, "asymmetry": 0.87, "Vzz_axis": "at 88° to its shortest bond (to Ni)"}}}, "structure": {"cell": {"a": 5.955, "c": 11.897}, "sites": [["Nb", "8d", 0.2378, 0.25, 0.125], ["Fe", "4a", 0, 0, 0], ["Ni", "4b", 0, 0, 0.5], ["Sn", "8d", 0.745, 0.25, 0.125]], "relaxed_in": "r²SCAN", "starting_structure": "a calculated one from the Open Quantum Materials Database"}, "ground_state": {"method": "r²SCAN", "program": "dft", "energy_above_hull_meV_per_atom": 0, "magnetic_order": "none"}, "notes_on_the_results": {"notes": ["By Löwdin's projections, Sn's valence shell holds 1.30 s and 3.11 p electrons, of which the p orbital along the axis of Vzz holds 1.03 electrons, and the two across it 1.04 each on average. These counts move charge from anions to cations, so they compare only between sites with like neighbours, and to about 0.03 electron. In our tests an imbalance of under 0.2 electron followed the gradient poorly. In a few test crystals an s electron was worth about +3.6 mm/s of shift, and a p electron −0.4."]}, "run_times": {"this_property": ["r²SCAN single point with electric field gradients (12 atoms, 200 k-points): 25 s on 4 vCPUs (AMD EPYC).", "r²SCAN single point (12 atoms, 200 k-points): 35 s on 4 vCPUs (AMD EPYC).", "Together these used 4.0 vCPU-minutes."]}}